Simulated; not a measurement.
{"formula": "WMo3Se2S6", "space_group": "P-6m2", "property": "infrared spectrum", "method": {"name": "r²SCAN+rVV10, from the harmonic vibrations at Γ and the Born charges, with the response to a field in r²SCAN", "program": "dft", "known_error": "In our tests of r²SCAN on 200 measured infrared and Raman lines of 41 crystals, half of the frequencies were within 1.6% and nine in ten within 7%, soft ones worst, but no intensity was compared with a measurement."}, "notes": ["By symmetry, the optical modes are 5A1′ + 5E″, seen in Raman spectra alone; 6A2″, seen in infrared spectra alone; and 6E′, seen in both Raman and infrared spectra.", "Only a few kinds of bond are examined in naming a mode's motion, so it may also stretch others.", "The lines are at their harmonic, transverse frequencies. Stability away from Γ wasn't calculated. Intensities are areas, averaged over directions and for a mole of the formula as it's written. A relative one has the largest as 100, and is null where symmetry forbids the line. Brackets give the direction of the field that is absorbed. Only the main shares of the kinetic energy are given.", "The values leave out spin–orbit coupling."], "caution": "Some of these results are doubtful; see the notes after them.", "structure": {"cell": {"a": 3.203, "c": 25.239}, "sites": [["W", "1a", 0, 0, 0], ["Mo", "1b", 0, 0, 0.5], ["Mo", "2h", "1/3", "2/3", 0.2459], ["Se", "2h", "1/3", "2/3", 0.4329], ["S", "2g", 0, 0, 0.1846], ["S", "2g", 0, 0, 0.3072], ["S", "2h", "1/3", "2/3", 0.0615]], "relaxed_in": "r²SCAN+rVV10", "starting_structure": "a calculated one from the Alexandria database"}, "values": {"infrared_active_lines": 12, "strongest_line_cm-1": 294, "its_intensity_km_per_mol": 99.1, "total_intensity_km_per_mol": 201, "highest_polar_longitudinal_frequency_cm-1": 467, "lines": [{"frequency_cm-1": 17, "symmetry": "E′ (⊥ c)", "relative_intensity": 0, "raman_active": true, "kinetic_energy": "W 39%, Se 30%, Mo 18%"}, {"frequency_cm-1": 22, "symmetry": "E″", "relative_intensity": null, "raman_active": true, "kinetic_energy": "Mo 60%, S 40%"}, {"frequency_cm-1": 28, "symmetry": "E′ (⊥ c)", "relative_intensity": 0, "raman_active": true, "kinetic_energy": "Mo 45%, S 29%"}, {"frequency_cm-1": 31, "symmetry": "A2″ (∥ c)", "relative_intensity": 0, "raman_active": false, "kinetic_energy": "W 37%, Se 31%, Mo 19%"}, {"frequency_cm-1": 38, "symmetry": "A1′", "relative_intensity": null, "raman_active": true, "kinetic_energy": "Mo 60%, S 40%"}, {"frequency_cm-1": 49, "symmetry": "A2″ (∥ c)", "relative_intensity": 0, "raman_active": false, "kinetic_energy": "Mo 44%, S 29%, W 15%"}, {"frequency_cm-1": 172, "symmetry": "E″", "relative_intensity": null, "raman_active": true, "kinetic_energy": "Se 100%"}, {"frequency_cm-1": 248, "symmetry": "A1′", "relative_intensity": null, "raman_active": true, "kinetic_energy": "Se 100%"}, {"frequency_cm-1": 283, "symmetry": "E″", "relative_intensity": null, "raman_active": true, "kinetic_energy": "S 100%", "motion": "stretches Mo–S"}, {"frequency_cm-1": 283, "symmetry": "E′ (⊥ c)", "relative_intensity": 0, "raman_active": true, "kinetic_energy": "S 100%", "motion": "stretches Mo–S"}, {"frequency_cm-1": 294, "symmetry": "E″", "relative_intensity": null, "raman_active": true, "kinetic_energy": "S 100%", "motion": "stretches W–S"}, {"frequency_cm-1": 294, "symmetry": "E′ (⊥ c)", "relative_intensity": 100, "raman_active": true, "kinetic_energy": "Mo 62%, Se 38%"}, {"frequency_cm-1": 351, "symmetry": "E′ (⊥ c)", "relative_intensity": 6, "raman_active": true, "kinetic_energy": "S 74%, W 26%", "motion": "stretches W–S"}, {"frequency_cm-1": 362, "symmetry": "A2″ (∥ c)", "relative_intensity": 5, "raman_active": false, "kinetic_energy": "Mo 62%, Se 38%"}, {"frequency_cm-1": 379, "symmetry": "E″", "relative_intensity": null, "raman_active": true, "kinetic_energy": "S 60%, Mo 40%", "motion": "stretches Mo–S"}, {"frequency_cm-1": 379, "symmetry": "E′ (⊥ c)", "relative_intensity": 71, "raman_active": true, "kinetic_energy": "S 60%, Mo 40%", "motion": "stretches Mo–S"}, {"frequency_cm-1": 410, "symmetry": "A1′", "relative_intensity": null, "raman_active": true, "kinetic_energy": "S 100%", "motion": "stretches Mo–S"}, {"frequency_cm-1": 411, "symmetry": "A2″ (∥ c)", "relative_intensity": 0, "raman_active": false, "kinetic_energy": "S 100%", "motion": "stretches Mo–S"}, {"frequency_cm-1": 422, "symmetry": "A1′", "relative_intensity": null, "raman_active": true, "kinetic_energy": "S 100%", "motion": "stretches W–S"}, {"frequency_cm-1": 435, "symmetry": "A2″ (∥ c)", "relative_intensity": 4, "raman_active": false, "kinetic_energy": "S 75%, W 25%", "motion": "stretches W–S"}, {"frequency_cm-1": 467, "symmetry": "A2″ (∥ c)", "relative_intensity": 16, "raman_active": false, "kinetic_energy": "S 61%, Mo 39%", "motion": "stretches Mo–S"}, {"frequency_cm-1": 467, "symmetry": "A1′", "relative_intensity": null, "raman_active": true, "kinetic_energy": "S 61%, Mo 39%", "motion": "stretches Mo–S"}]}, "ground_state": {"method": "r²SCAN+rVV10", "program": "dft", "energy_above_hull_meV_per_atom": 10, "magnetic_order": "none"}, "notes_on_the_results": {"notes": ["The Born charges, as means over directions and each element's atoms, are −0.39 for W, −0.94 for Mo, 0.67 for Se and 0.31 for S. A line's dipole needn't follow from the mean Born charges, since their principal values run from −1.75 to −0.54 for Mo and from 0.26 to 0.87 for Se.", "The lowest vibration at Γ, at 17 cm⁻¹, is too near zero to tell whether the crystal would distort.", "The remaining notes are on the crystal's structure and ground state.", "The crystal's relaxation began in space group P3m1 with 12 atoms in the primitive cell, and ended within 0.03 Å of the higher symmetry of space group P-6m2.", "At its size, the gap in r²SCAN+rVV10 is typically 20 to 40% too narrow, by our tests, and can be under half the real one."]}, "run_times": {"this_property": ["r²SCAN+rVV10 finite-difference Γ-point phonons with their ground state (12 atoms, 200 k-points): 1.8 min on 16 vCPUs (AMD EPYC).", "r²SCAN DFPT permittivity and Born charges with their ground state (12 atoms, 200 k-points, further k-points of its own for the field's response): 38 s on 16 vCPUs (AMD EPYC).", "Together these used 38 vCPU-minutes."]}}